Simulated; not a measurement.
{"formula": "CsPrSiTe4", "space_group": "P2_1/m", "property": "band gap", "method": {"name": "HSE06, without phonons or spin–orbit coupling, but for the values that name the coupling", "program": "our DFT code", "known_error": "In our tests on six semiconductors with 4f electrons in the core, HSE06's gap was narrower than the measured one, mostly an edge of absorption, by 0.35 eV on average and by up to 0.6."}, "notes": ["Real 4f levels can lie within the gap, and absorb light below it.", "Coordinates of k are in the reciprocal axes of the conventional cell.", "The remaining notes are on the crystal's structure and ground state.", "Pr is calculated as trivalent, with its 4f electrons held in the core, so their moment and levels are left out. Its PAW file is pslibrary's, regenerated with an added f projector that was set by agreement with VASP.", "The ground state's values with spin–orbit coupling are our DFT code's without it, plus the changes that VASP finds in r²SCAN, since our DFT code can't add it with our PAW files that hold 4f electrons in the core."], "caution": "The crystal's structure or ground state is in some doubt; see the notes after the results.", "values": {"band_gap_eV": 1.61, "gap_type": "indirect", "valence_top_at": "Γ", "conduction_bottom_at": "zone-boundary point k = (0.5, 0, 0)", "least_direct_gap_eV": 1.78, "least_direct_gap_at": "Γ", "band_gap_with_spin_orbit_eV": 1.46, "least_direct_gap_with_spin_orbit_eV": 1.63}, "structure": {"cell": {"a": 7.182, "b": 7.59, "c": 10.286, "beta": 110.02}, "sites": [["Cs", "2e", 0.2454, 0.25, 0.0601], ["Pr", "2e", 0.2321, 0.25, 0.5519], ["Si", "2e", 0.7955, 0.25, 0.6766], ["Te", "2e", 0.5832, 0.25, 0.4267], ["Te", "2e", 0.6053, 0.25, 0.8383], ["Te", "4f", 0.0257, 0.5095, 0.7146]], "relaxed_in": "r²SCAN+rVV10", "starting_structure": "a calculated one from the Alexandria database"}, "ground_state": {"method": "r²SCAN+rVV10", "program": "our DFT code", "energy_above_hull_meV_per_atom": 0, "band_gap_eV": 1.25, "band_gap_with_spin_orbit_eV": 1.1, "magnetic_order_without_4f_moments": "none"}, "notes_on_the_results": {"notes": ["The gap with spin–orbit coupling is HSE06's, less the 0.15 eV that the coupling takes from the gap in VASP's r²SCAN on this structure. That is only an estimate, and may be too wide, since VASP's band edges weren't searched for. The least direct gap with it is estimated in the same way. The coupling can't be added in our DFT code, since our PAW files with 4f electrons in the core are only scalar-relativistic.", "The remaining notes are on the crystal's structure and ground state.", "The ground state's band edges weren't searched for again with spin–orbit coupling, so its gap with that may be too wide."]}, "run_times": {"this_property": ["Our DFT code, HSE06 single point with band energies (14 atoms, 30 k-points, bands at 6 k-points): 4.3 min on 32 vCPUs (Intel Xeon)."]}}